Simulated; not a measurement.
{"formula": "Mg7Pd2Ag", "space_group": "P3m1", "property": "orbital make-up of the electronic states", "method": {"name": "r²SCAN, with Löwdin's projections of the states", "program": "our DFT code", "known_error": "In our tests on 61 crystals, our DFT code and VASP agreed within 0.05 eV on a centre and 1 point on a share nine times in ten, but another choice of orbitals often changes a share by 10 to 60% of itself, and typically moves a centre by 0.1 eV, or by 0.3 for an early metal's d and 0.7 for a metal's p."}, "notes": ["Our DFT code projects the states on free atoms' orbitals, made orthogonal by Löwdin's method, and our own script averages over energy, so counts and shares are approximate.", "A shell's centre is the mean energy of the middle 80% of its filled states, over all its element's atoms, and its marks are the means around their 10% and 90% points. Its count includes its share of the bonds, so a formally empty shell has one too.", "Energies are from the Fermi level, and states are counted down to −12 eV. A shell may have gaps between its marks, so its centre is a mean and needn't be a level. Weight in a distant band can pull a mark far out, and the centre too.", "Densities of states are of both spins, and are converged to about 5%, except beside narrow peaks and in dips. Those at the Fermi level are averaged over about 0.1 eV, so beside a steep edge they take in its tail."], "caution": "Some of these results are doubtful; see the notes after them.", "values": {"filled_shells": {"Pd 4d": {"electrons_per_atom": 9.7, "centre_eV": -3.2, "lower_mark_eV": -3.8, "upper_mark_eV": -2.6}, "Ag 4d": {"electrons_per_atom": 9.9, "centre_eV": -5.48, "lower_mark_eV": -5.8, "upper_mark_eV": -5.1}}, "states_at_the_fermi_level_per_eV_per_atom": 0.37, "mean_states_per_eV_per_atom_in_ranges_from_the_fermi_level": {"−1.5 to 0 eV": 0.34, "−0.3 to 0 eV": 0.38, "0 to 0.3 eV": 0.38, "0 to 1.5 eV": 0.35}, "shares_at_the_fermi_level_percent": {"Pd 4d": 5, "Ag 4d": 1, "the rest": 94}, "states_at_the_fermi_level_per_eV_per_atom_of_its_element": {"Pd 4d": 0.094, "Ag 4d": 0.027}}, "structure": {"cell": {"a": 4.605, "c": 11.001}, "sites": [["Mg", "1a", 0, 0, 0], ["Mg", "1a", 0, 0, 0.2585], ["Mg", "1a", 0, 0, 0.5301], ["Mg", "1b", "1/3", "2/3", 0.3686], ["Mg", "1b", "1/3", "2/3", 0.8514], ["Mg", "1c", "2/3", "1/3", 0.1394], ["Mg", "1c", "2/3", "1/3", 0.6928], ["Pd", "1a", 0, 0, 0.7657], ["Pd", "1b", "1/3", "2/3", 0.1149], ["Ag", "1c", "2/3", "1/3", 0.418]], "relaxed_in": "r²SCAN", "starting_structure": "a calculated one from the Alexandria database"}, "ground_state": {"method": "r²SCAN", "program": "our DFT code", "energy_above_hull_meV_per_atom": 98, "magnetic_order": "none"}, "notes_on_the_results": {"notes": ["Within 1.5 eV of the Fermi level the density of states, per eV and atom and averaged over about 0.1 eV, is highest (0.43) at −0.30 eV. Within 1.5 eV of the Fermi level it is lowest (0.27) at +1.40 eV.", "The rest of the states lies in shells that aren't named, such as most elements' outer s, or in no orbital, as between the atoms. At the Fermi level it is so large that the named shells are a poor description. Most metals' empty p shells aren't projected on, so their neighbours' counts and shares take in part of that weight."]}, "run_times": {"this_property": ["Our DFT code, r²SCAN single point with density of states (10 atoms, 324 k-points, 1,734-point k-mesh for the density of states): 55 s on 16 vCPUs (Intel Xeon)."]}}